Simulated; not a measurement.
{"formula": "Nb2O2(Se2O5)(SeO3)2", "space_group": "Pc", "property": "point defect", "of": {"defect": "O vacancy", "site": ["O", "2a", 0.5879, 0.0995, 0.3288]}, "method": {"name": "HSE06 supercell at one k-point, with the atoms held where r²SCAN left them after a search in PBEsol, and corrected for its size", "program": "VASP 6.6.1, with our DFT code for the band gap and the permittivities, and pydefect 0.10.1 for the correction", "known_error": "Seven anion vacancies' levels were 0.5 eV from measured ones on average."}, "notes": ["In such a compound of Nb, HSE06's gap may be too wide as well as too narrow, and the levels' depths err with it.", "The remaining notes are on the crystal's structure and ground state.", "The gap in r²SCAN is typically 20 to 30% too narrow, by our tests."], "caution": "Some of these results are doubtful; see the notes after them.", "structure": {"cell": {"a": 11.461, "b": 6.724, "c": 7.59, "beta": 108.95}, "sites": [["Nb", "2a", 0, 0.0043, 0], ["Nb", "2a", 0.3496, 0.4932, 0.8893], ["Se", "2a", 0.0126, 0.4442, 0.7393], ["Se", "2a", 0.336, 0.0567, 0.1524], ["Se", "2a", 0.6613, 0.4824, 0.4333], ["Se", "2a", 0.6739, 0.0709, 0.7794], ["O", "2a", 0.0034, 0.0781, 0.2282], ["O", "2a", 0.011, 0.2871, 0.5592], ["O", "2a", 0.168, 0.4784, 0.8323], ["O", "2a", 0.1828, 0.0144, 0.0538], ["O", "2a", 0.3327, 0.2156, 0.3279], ["O", "2a", 0.3552, 0.4212, 0.6647], ["O", "2a", 0.3595, 0.2133, 0.9899], ["O", "2a", 0.5305, 0.4727, 0.5034], ["O", "2a", 0.5879, 0.0995, 0.3288], ["O", "2a", 0.6775, 0.246, 0.964], ["O", "2a", 0.7669, 0.4157, 0.626], ["O", "2a", 0.8205, 0.0212, 0.3891], ["O", "2a", 0.9921, 0.287, 0.9028]], "relaxed_in": "r²SCAN", "starting_structure": "a calculated one from the Materials Project"}, "values": {"host_band_gap_eV": 3.71, "stable_charges": [2, 0], "further_charges_may_be_stable": true, "transition_levels": [{"charges": "+2/0", "above_valence_band_eV": 1.96, "below_conduction_band_eV": 1.75}]}, "ground_state": {"method": "r²SCAN", "program": "our DFT code", "energy_above_hull_meV_per_atom": 0, "magnetic_order": "none"}, "notes_on_the_results": {"notes": ["Charges from +2 to 0 were calculated, in a supercell of 76 atoms whose images lie 10.1 Å apart. There, at one mean-value k-point, away from Γ, VASP relaxed seven defect structures with PBEsol, and then, with r²SCAN, the best at each charge that the defect held. A relaxation stops, often at its first step in the second functional, once it is predicted to gain under 4 meV more in the first or 8 meV in the second, and that gain is counted. One that runs out of steps may have up to 50 meV left. The size correction (after Kumagai and Oba) uses a static permittivity of 12.0 to 19.3 by axis. Of three sites it is on the one that is lowest at a charge of +2, by 0.35 and 0.87 eV in PBEsol. Its other charges were started only there, and on another site its levels may differ. Of the 13 sites that O has, only three were calculated.", "VASP then ran HSE06 on three of the defect's structures and on the perfect cell, with the atoms held. Those are the states that were stable in r²SCAN or might become so, and the hybrid hasn't tested any other charge. The valence-band top is the perfect cell's highest level, moved by r²SCAN's step from its k-point to the true top, and the gap of 3.7 eV is HSE06's by our DFT code.", "As the Fermi level rises through the gap, the defect's charge goes from +2 to 0. (+2/0) lies 1.96 eV above the valence-band top and 1.75 eV below the conduction-band bottom. It takes more than one electron at once, but there the charge +1 lies 0.07 eV higher, so near that a negative U isn't shown. No negative state was found to be stable in the gap.", "Counting from the valence-band top, the study from r²SCAN's energies, in the same gap, has (+2/0) at 1.93 eV.", "At a charge of +2, its nearest Se (at first 1.63 Å away) moves about 0.6 Å outwards. At a charge of 0, its nearest Se (at first 1.63 Å away) moves about 0.2 Å inwards.", "At a charge of +2, HSE06 leaves a force of 0.8 eV/Å, net of any in the perfect cell, on an atom, so that state might gain up to some tenths of an eV by relaxing.", "No run was made at a negative charge, since the search stops where PBEsol shows no level of the defect's own for more electrons, so such a state isn't ruled out."]}, "run_times": {"this_property": ["Our DFT code, r²SCAN single point (38 atoms, 18 k-points): 18 s on 4 vCPUs (AMD EPYC).", "Our DFT code, HSE06 single point with band energies (38 atoms, 18 k-points, bands at 1 k-point): 8.9 min on 16 vCPUs (Intel Xeon).", "Our DFT code, r²SCAN single point with band energies (38 atoms, 36 k-points, bands at 4 k-points): 10 s on 16 vCPUs (AMD EPYC).", "Our DFT code, r²SCAN DFPT Γ-point phonons, permittivity and Born charges with their ground state (38 atoms, 24 k-points, further k-points of its own for the field's response): 11 s on one H100 GPU.", "pydefect, finite-size charge corrections, 10 runs: 1 to 2 s each on 4 vCPUs, summing to 16 s.", "Its runs, timed or not, include those on the perfect crystal, and the semilocal search for the defect's structures."]}}